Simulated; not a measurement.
{"formula": "RbKHgO", "space_group": "Imm2", "property": "effective masses", "method": {"name": "r²SCAN+rVV10 without spin–orbit coupling or phonons, as the bare bands' conductivity masses, averaged over each edge's carriers at 300 K", "program": "The DFT code and BoltzTraP2 26.3.1", "known_error": "In our tests against HSE06 with spin–orbit coupling, r²SCAN's mean masses were 8% off for the electrons of 12 semiconductors and 13% off for the holes of nine, which were mostly too light."}, "notes": ["A carrier's mass is the harmonic mean over directions.", "The distance to the next band is the least at one k-point, among the states within 0.1 eV of the edge.", "Values are capped at 50 mₑ. A heavier mass is only rough, and the interpolation's noise can make it far too light.", "Coordinates of k are in the reciprocal axes of the conventional cell.", "The remaining notes are on the crystal's structure and ground state.", "Without spin–orbit coupling, a narrow gap in r²SCAN+rVV10 of a compound of Sb, Te, Hg or Tl can be too wide as well as too narrow."], "structure": {"cell": {"a": 3.747, "b": 4.569, "c": 13.371}, "sites": [["Rb", "2a", 0, 0, 0], ["K", "2b", 0, 0.5, 0.1702], ["Hg", "2a", 0, 0, 0.3661], ["O", "2a", 0, 0, 0.535]], "relaxed_in": "r²SCAN+rVV10", "starting_structure": "a calculated one from the Alexandria database"}, "values": {"electron_mass_mₑ": 0.95, "electron_masses_by_direction_mₑ": {"along b": 0.4, "along a": 1.6, "along c": 30}, "electron_density_of_states_mass_mₑ": 2.5, "effective_density_of_conduction_states_at_300_K_per_cm3": 9.8e+19, "conduction_bottom_at": "zone-boundary point k = (0, 0.5, 0.5)", "distance_to_the_next_conduction_band_eV": 2.37, "hole_mass_mₑ": 1.2, "hole_masses_by_direction_mₑ": {"along a": 0.53, "along b": 1.9, "along c": "over 50"}, "hole_density_of_states_mass_mₑ": 3.2, "effective_density_of_valence_states_at_300_K_per_cm3": 1.5e+20, "valence_top_at": "zone-boundary point k = (0.5, 0.5, 0)", "distance_to_the_next_valence_band_eV": 0.8}, "ground_state": {"method": "r²SCAN+rVV10", "program": "dft", "energy_above_hull_meV_per_atom": 89, "magnetic_order": "none"}, "notes_on_the_results": {"notes": ["Holes, whose edge lies at the zone-boundary point k = (0.5, 0.5, 0): 0.53 mₑ along a, 1.90 along b and 5400 along c, with a harmonic mean of 1.25. Their density-of-states mass, with all bands and valleys, is 3.24 mₑ. At the edge's own wavevector, the next band lies 0.89 eV lower. Among the states within 0.1 eV of the edge, that vertical distance falls to about 0.80 eV."]}, "run_times": {"this_property": ["r²SCAN+rVV10 single point with band energies, 5 runs (4 atoms, 240 k-points): from 8 s (bands at 1 k-point) to 24 s (bands at 279 k-points) on 4 vCPUs (Intel Xeon), summing to 75 s.", "r²SCAN+rVV10 single point with band energies, 2 runs (4 atoms, 240 k-points, bands at 320 k-points): 9 to 11 s each on 16 vCPUs (Intel Xeon).", "BoltzTraP2, band interpolation and Boltzmann transport (4 atoms, 2 bands, 610 irreducible k-points): 32 s on 4 vCPUs (AMD EPYC).", "Together these used 12 vCPU-minutes."]}}